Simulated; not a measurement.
{"formula": "Cs2TlNiOF5", "space_group": "I4mm", "property": "relaxed structure and formation energy", "method": {"name": "r²SCAN+U (U = 2.4 eV on Ni)", "program": "our DFT code", "known_error": "On oxides and halides with a U in our tests, it missed measured formation enthalpies by 0.03 eV per atom and volumes by 1% on average. Its competing phases and elements may have used any of our builds. Put on one zero, their energies agreed within 0.13 meV per atom in nine of ten, but about one magnetic run in fifty ended in another state."}, "notes": ["A learned potential took the relaxation's first steps, and DFT finished it. No distortion of lower symmetry was looked for, except any that an order of spins or orbitals brings, so the crystal may be unstable against one.", "The values with spin–orbit coupling rest on a further run, with no atom moved and the spins started along c. All the others leave it out. In our tests on six compounds, our DFT code and VASP differed by 0.01 eV per atom on average in the coupling's effect on the formation energy.", "The hull is built from a list of measured and predicted phases of these elements, in the same method. Most of those were relaxed by a learned potential and then loosely by DFT, which in a few left the potential's cell as it was.", "The energies of the metals with a U, and of O₂, F₂ and Cl₂, each have a shift that is fitted to measured formation enthalpies.", "In our tests on fluorides of Cr and Co, the method favoured the metal's higher valence by about 0.2 eV per metal atom, which bears on the energy above the hull.", "A label such as F1 counts that element's sites, in the structure's order.", "Our list of phases has no other structure of this formula, so none was compared.", "Its gap is called direct or indirect in the zone of the magnetic cell, which is twice as large as the crystal's primitive cell and folds its bands.", "In our tests on five chlorides and bromides, the gap in r²SCAN with a U was up to 1.5 eV too narrow. We have tested no fluoride, whose gap may be several eV too narrow.", "r²SCAN+U can choose the wrong magnetic order, or give one to a crystal that really has none."], "values": {"formation_energy_eV_per_atom": -2.242, "energy_above_hull_meV_per_atom": 108, "band_gap_eV": 1.79, "gap_is_direct": true, "least_direct_gap_eV": 1.79, "density_g_per_cm3": 6.18, "volume_Å3_per_atom": 17.2, "magnetic_order": "antiferromagnetic", "kind_of_order_is_decided_in_this_method": true, "net_moment_μB_per_formula_unit": 0.0, "formation_energy_with_spin_orbit_eV_per_atom": -2.231, "band_gap_with_spin_orbit_eV": 1.78, "dimensions_of_bonding": 3, "is_polar": true, "nearest_neighbours_Å": {"Tl–O": 1.97, "Ni–O": 1.99, "Ni–F": 2.01, "Tl–F": 2.06, "Cs–O": 3.11}, "neighbours": {"Cs": "2 O at 3.11 Å and 10 F (4 at 3.11, 2 at 3.13 and 4 at 3.15 Å) [CsO₂F₁₀ cuboctahedron]", "Tl": "1 O at 1.97 Å and 5 F (1 at 2.06 and 4 at 2.42 Å)", "Ni": "1 O at 1.99 Å and 4 F at 2.01 Å [NiOF₄ square pyramid]", "O": "1 Tl at 1.97 Å, 1 Ni at 1.99 Å (Tl–O–Ni 180°) and 4 Cs at 3.11 Å", "F1": "1 Tl at 2.06 Å and 4 Cs at 3.13 Å", "F2": "1 Ni at 2.01 Å, 1 Tl at 2.42 Å (Ni–F–Tl 178°) and 4 Cs (2 at 3.11 and 2 at 3.15 Å)"}, "shortest_distances_of_other_pairs_Å": {"Cs–Ni": 3.66, "Cs–Tl": 3.71, "Tl–Ni": 3.96}, "lowest_mixture_of_other_formulas": [{"formula": "Cs4Ni3F10", "space_group": "Cmce", "share_of_atoms": 0.567, "formation_energy_eV_per_atom": -2.671, "structure_is_from": "the Materials Project"}, {"formula": "Cs2TlF5", "space_group": "C2/m", "share_of_atoms": 0.267, "formation_energy_eV_per_atom": -2.593, "structure_is_by_analogy": true}, {"formula": "Tl2O3", "space_group": "Ia-3", "share_of_atoms": 0.167, "formation_energy_eV_per_atom": -0.872, "structure_is_from": "the Materials Project"}], "energy_above_that_mixture_meV_per_atom": 108}, "structure": {"cell": {"a": 6.222, "c": 8.889}, "sites": [["Cs", "4b", 0, 0.5, 0], ["Tl", "2a", 0, 0, 0.2283], ["Ni", "2a", 0, 0, 0.7828], ["O", "2a", 0, 0, 0.0066], ["F", "2a", 0, 0, 0.4596], ["F", "8c", 0.2263, 0.2263, 0.7533]], "relaxed_in": "r²SCAN+U (U = 2.4 eV on Ni)", "before_relaxation": {"source": "a calculated one from the Alexandria database", "space_group": "I4mm", "cell": {"a": 6.291, "c": 9.148}, "sites": [["Cs", "4b", 0, 0.5, 0], ["Tl", "2a", 0, 0, 0.2261], ["Ni", "2a", 0, 0, 0.7881], ["O", "2a", 0, 0, 0.0084], ["F", "2a", 0, 0, 0.453], ["F", "8c", 0.2252, 0.2252, 0.7534]]}}, "notes_on_the_results": {"notes": ["Through its 1 O and 5 F, Tl shares corners with 5 Ni. Through its 1 O and 4 F, Ni shares corners with 5 Tl. That count leaves out Cs.", "The formation energy is relative to bcc Cs, hcp Tl, Ni's fitted energy, O₂'s fitted energy and F₂'s fitted energy.", "Occupations of the d shells' natural orbitals, out of 1 for each spin, with U = 2.4 eV on Ni: Ni, majority 1.00 × 3, 0.99 × 2 and minority 1.00 × 3, 0.11, 0.09."]}, "run_times": {"relaxation_and_ground_state": ["The learned potential PET-OMat, first guess at the structure, which DFT may not use (10 atoms): 9 s on 4 vCPUs (AMD EPYC).", "Our DFT code, r²SCAN+U single point, 8 runs: from 9 s (10 atoms, 4×4×4 k-mesh, spin-polarised, light settings) to 34 s (20 atoms, 32 k-points, spin-polarised, light settings) on 4 vCPUs (Intel Xeon), summing to 2.7 min.", "Our DFT code, r²SCAN+U single point (20 atoms, 108 k-points, spin-polarised): 12 s on 16 vCPUs (Intel Xeon).", "Our DFT code, r²SCAN+U relaxation (10 atoms, 75 k-points, spin-polarised, 7 steps): 31 s on 4 vCPUs (Intel Xeon).", "Our DFT code, r²SCAN+U single point with band energies, 3 runs (20 atoms, spin-polarised): from 14 s (108 k-points, bands at 3 k-points) to 19 s (108 k-points, bands at 42 k-points) on 16 vCPUs, summing to 47 s.", "Our DFT code, r²SCAN+U+SOC single point with band energies (20 atoms, 36 k-points, bands at 11 k-points): 26 s on 16 vCPUs (Intel Xeon).", "Together these used 36 vCPU-minutes."]}}